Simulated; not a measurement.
{"material": "amorphous SiO₂/largely crystalline HfO₂ with an oxide layer of Zr, at 3.6×10¹⁴ cations/cm²", "family": "thinner and thicker dipole layers between amorphous silica and largely crystalline hafnia", "design": {"dopant": "Zr", "codopant": null, "share": 50, "cations": 4}, "added_cations_1e14_per_cm2": {"Zr": 3.63}, "method": "Learned potentials made this structure. NEP89 quenched the two films, and PET-MAD relaxed them, and then, with every mass set to 25 u, melted the middle of the stack at 5000 K, held it at 3200 K for 4.5 ps, cooled it to 1400 K in 9 ps and then to 100 K, and relaxed it. r²SCAN at 500 eV (PAW, Γ point, dipole correction) then relaxed it for up to 12 steps, towards 0.12 eV/Å. Atoms tagged 0 stayed where the potentials put them, and those tagged 2 moved as one body. The undoped stacks' and crystalline oxides' values were calculated beforehand in the DFT code, with the same PAW files. A threshold shift is the vacuum step of a blank, which is the same stack with a layer of HfO₂, less this stack's. The blank's layer has as many cations as this one. What HSE06 adds to the blank is taken from a blank with eight. No cell was tested for whether bonds still join the silica to the hafnia.", "check_against_measurements": "At this dose the method failed its check. With La, Al and Y, mean shifts from the blank were 0.165 V off, where predicting no shift gives 0.166, though the three came out in the measured order. From the stack with no layer, which wasn't the check's zero, they were 0.05 V off. The measured values were interpolated or scaled from other doses, and the other elements and quantities are unchecked at this one. No measured shift was compared for Zr.", "limits": "There is no silicon channel, gate metal or fixed charge, and the layer was put at the interface by hand. The potentials have no explicit long-range electrostatics. PET-MAD's energies favour large dipoles more than r²SCAN's do, so it probably exaggerates differences between layers. The slab's free faces can set its gap. The melt's height is fixed by an assumed volume for each oxide, which the added thickness mostly repeats.", "note": "This is one small glass. Its step scatters from glass to glass by 0.6 to 1.2 V, depending on the layer, so only the mean of many is a prediction. A state's shares are as the DFT code divides it among the atoms, and another division would give other shares.", "zero_of_the_shifts": "The blank only adds HfO₂ to HfO₂, which should shift nothing, yet its vacuum step lies 0.21 ± 0.05 V from that of the stack with no layer, for an unknown cause. So the zero of these shifts is unsure by about that much, and those from the blank were mostly more negative than the measured ones. This layer's mean shift is negative from the blank and positive from the stack with no layer, so the calculation doesn't show which way it moves a threshold.", "threshold_shift_of_all_cells_V": {"mean": -0.005, "standard_error": 0.066, "cells": 126, "mean_from_the_stack_with_no_layer": 0.207}, "r2SCAN": {"vacuum_step_hafnia_less_silica_eV": -1.358, "slab_gap_eV": 4.42, "highest_filled_state_shares": {"O": 0.94, "Si": 0.0, "Hf": 0.06, "Zr": 0.0}, "lowest_empty_state_shares": {"O": 0.35, "Si": 0.01, "Hf": 0.25, "Zr": 0.39}, "threshold_shift_V": 0.239, "largest_force_left_eV_per_angstrom": 0.109, "dopants": {"Zr": {"effective_coordination_number": 4.87, "oxygen_bond_angstrom": 2.067, "share_of_its_oxygens_on_Si": 0.17, "share_of_its_oxygens_on_Hf": 0.83}}, "Si_O_Si_bridges": 46, "oxygens_on_one_Si": 4, "O_O_bonds": 0}, "HSE06_on_that_structure": {"vacuum_step_hafnia_less_silica_eV": -1.499, "slab_gap_eV": 5.451}, "structure_from_the_learned_potentials": {"cell_angstrom": [10.5, 10.5, 28.0], "elements": "O O O O Si O O Si O O O Si O O Si O O Si O O O O O O O O O O Si O Si O Si O O Si O Si O O O O Si O Si O O Si O O Si Si Si O O Si O O O O O Si Si O Si Si O Si Si Si O O O O O O O O O O O Hf Hf O Hf Hf O O O O O O O O O O O O O Hf O Hf O Hf O O O Hf O O O O Hf O O O O O Hf O Hf O Hf Hf Hf Hf Hf Hf Hf Hf O O O Hf Hf O O Hf O O O Hf O Hf Zr O O O O O O O O Zr Zr Zr", "tags": "101111010100111100110011010010011000100010010101010101110000000101001001112111112221212111222121222222121211122211112212112111112122122222221112111111111111", "positions_angstrom": [[0.918, 1.814, 9.996], [8.316, 8.392, 5.503], [4.614, 4.11, 11.651], [0.276, 3.035, 12.312], [0.72, 3.204, 10.727], [9.119, 5.026, 12.485], [6.318, 6.711, 5.325], [3.819, 3.593, 10.339], [1.421, 1.264, 5.579], [6.261, 1.239, 13.192], [6.534, 1.057, 6.004], [5.37, 5.598, 6.016], [4.456, 9.687, 10.368], [4.279, 4.775, 9.32], [8.806, 8.992, 11.512], [9.262, 3.407, 14.438], [9.181, 1.003, 5.645], [1.27, 0.757, 8.876], [8.183, 10.336, 12.134], [8.176, 2.478, 12.02], [0.269, 9.429, 5.779], [5.67, 9.144, 5.811], [8.341, 7.612, 12.236], [3.383, 7.455, 9.191], [2.613, 5.385, 7.62], [6.74, 5.567, 11.738], [7.86, 4.992, 8.181], [8.038, 2.604, 7.361], [5.149, 5.631, 12.026], [3.978, 0.631, 5.78], [2.709, 4.539, 6.235], [8.876, 6.136, 10.136], [3.794, 8.191, 10.606], [3.137, 3.019, 6.533], [5.168, 0.045, 8.077], [8.206, 8.943, 8.404], [1.434, 9.948, 9.81], [0.126, 0.5, 6.162], [1.202, 4.577, 5.643], [2.591, 0.856, 7.949], [2.209, 3.843, 10.626], [9.595, 8.329, 7.825], [6.825, 8.054, 6.086], [4.704, 7.028, 11.276], [2.78, 1.459, 6.448], [4.179, 2.02, 9.898], [8.992, 4.563, 5.841], [8.249, 6.104, 11.643], [10.44, 6.802, 5.851], [6.428, 0.946, 10.483], [10.389, 5.257, 6.324], [1.379, 9.627, 11.421], [3.793, 6.082, 8.46], [10.402, 9.035, 11.686], [9.903, 3.83, 10.009], [7.231, 1.125, 11.916], [3.939, 5.173, 5.348], [8.042, 10.459, 7.838], [7.034, 8.044, 7.715], [0.086, 0.824, 7.775], [4.993, 6.322, 7.417], [9.786, 8.22, 6.21], [7.77, 4.099, 6.831], [8.25, 8.948, 9.989], [9.235, 4.966, 9.05], [5.038, 0.569, 9.672], [6.305, 4.276, 6.173], [5.329, 0.082, 6.454], [9.223, 3.435, 12.811], [7.97, 1.132, 6.726], [10.423, 5.112, 7.958], [2.507, 8.456, 11.56], [4.234, 4.891, 16.86], [9.72, 3.442, 19.141], [5.745, 7.034, 22.621], [9.924, 6.947, 19.019], [4.492, 3.456, 18.995], [7.12, 0.316, 18.556], [1.738, 3.26, 15.484], [6.707, 5.899, 16.864], [8.508, 1.782, 20.859], [1.788, 8.779, 22.247], [4.374, 0.031, 21.148], [4.524, 0.046, 19.022], [9.622, 3.532, 21.148], [5.534, 5.206, 18.44], [5.786, 5.277, 20.665], [8.86, 5.925, 15.336], [7.794, 8.558, 17.648], [5.029, 7.112, 18.93], [8.187, 7.028, 22.673], [2.935, 0.03, 22.672], [3.259, 5.281, 20.86], [4.631, 5.753, 13.527], [0.494, 7.032, 22.619], [9.754, 4.278, 16.92], [5.745, 3.53, 22.623], [0.538, 8.778, 20.662], [2.936, 3.53, 22.675], [1.787, 5.28, 22.247], [8.187, 0.03, 22.672], [7.04, 8.779, 22.249], [2.08, 8.794, 17.869], [1.788, 1.778, 22.248], [1.167, 6.016, 16.865], [0.536, 5.281, 20.661], [9.933, 0.012, 18.941], [0.183, 8.706, 18.451], [2.218, 1.37, 17.787], [3.258, 1.782, 20.859], [8.51, 8.78, 20.858], [8.507, 5.281, 20.857], [8.078, 7.787, 15.789], [3.537, 7.403, 15.717], [1.66, 0.306, 12.523], [6.422, 7.553, 14.839], [8.186, 3.532, 22.675], [5.786, 1.772, 20.665], [3.356, 10.24, 17.251], [0.535, 1.771, 20.663], [1.637, 7.741, 15.767], [4.556, 1.807, 16.785], [7.038, 1.778, 22.249], [6.0, 8.961, 18.521], [5.062, 6.254, 15.331], [0.226, 5.12, 18.485], [0.389, 1.897, 18.477], [7.824, 4.24, 16.209], [4.373, 3.531, 21.152], [3.025, 3.264, 17.093], [2.936, 7.03, 22.673], [5.786, 8.778, 20.665], [1.676, 3.723, 18.464], [9.624, 0.031, 21.146], [7.039, 5.28, 22.25], [3.258, 8.78, 20.858], [0.495, 3.532, 22.617], [4.374, 7.032, 21.149], [5.746, 0.031, 22.621], [0.495, 0.03, 22.619], [9.995, 1.406, 16.796], [8.414, 0.237, 16.879], [6.953, 3.699, 18.096], [9.624, 7.031, 21.146], [0.239, 4.938, 15.2], [5.096, 9.4, 16.846], [8.267, 9.702, 15.262], [7.167, 1.797, 16.338], [0.973, 6.568, 14.354], [3.742, 1.827, 14.221], [2.237, 10.131, 15.436], [6.238, 3.945, 14.943], [10.277, 8.468, 16.527], [5.676, 2.069, 14.858], [1.967, 1.234, 14.28], [5.931, 1.909, 18.393]]}, "structure_after_r2SCAN": {"cell_angstrom": [10.5, 10.5, 28.0], "elements": "O O O O Si O O Si O O O Si O O Si O O Si O O O O O O O O O O Si O Si O Si O O Si O Si O O O O Si O Si O O Si O O Si Si Si O O Si O O O O O Si Si O Si Si O Si Si Si O O O O O O O O O O O Hf Hf O Hf Hf O O O O O O O O O O O O O Hf O Hf O Hf O O O Hf O O O O Hf O O O O O Hf O Hf O Hf Hf Hf Hf Hf Hf Hf Hf O O O Hf Hf O O Hf O O O Hf O Hf Zr O O O O O O O O Zr Zr Zr", "tags": "101111010100111100110011010010011000100010010101010101110000000101001001112111112221212111222121222222121211122211112212112111112122122222221112111111111111", "positions_angstrom": [[0.908, 1.797, 9.999], [8.316, 8.392, 5.503], [4.651, 4.054, 11.597], [0.244, 2.991, 12.29], [0.727, 3.191, 10.719], [9.109, 4.959, 12.442], [6.318, 6.711, 5.325], [3.827, 3.562, 10.306], [1.421, 1.264, 5.579], [6.222, 1.097, 13.051], [6.534, 1.057, 6.004], [5.37, 5.598, 6.016], [4.445, 9.668, 10.359], [4.275, 4.757, 9.297], [8.8, 8.921, 11.484], [9.104, 3.267, 14.321], [9.181, 1.003, 5.645], [1.27, 0.757, 8.876], [8.263, 10.314, 12.075], [8.135, 2.428, 11.872], [0.269, 9.429, 5.779], [5.67, 9.144, 5.811], [8.305, 7.57, 12.252], [3.368, 7.45, 9.183], [2.613, 5.385, 7.62], [6.719, 5.523, 11.782], [7.86, 4.992, 8.181], [8.038, 2.604, 7.361], [5.117, 5.591, 11.994], [3.978, 0.631, 5.78], [2.709, 4.539, 6.235], [8.851, 6.121, 10.143], [3.796, 8.171, 10.596], [3.137, 3.019, 6.533], [5.168, 0.045, 8.077], [8.206, 8.943, 8.404], [1.418, 9.916, 9.761], [0.126, 0.5, 6.162], [1.202, 4.577, 5.643], [2.591, 0.856, 7.949], [2.219, 3.818, 10.618], [9.595, 8.329, 7.825], [6.825, 8.054, 6.086], [4.726, 7.007, 11.242], [2.78, 1.459, 6.448], [4.183, 1.991, 9.881], [8.992, 4.563, 5.841], [8.222, 6.061, 11.647], [10.44, 6.802, 5.851], [6.457, 0.873, 10.394], [10.389, 5.257, 6.324], [1.336, 9.544, 11.353], [3.793, 6.082, 8.46], [10.397, 8.855, 11.576], [9.921, 3.834, 10.0], [7.242, 1.045, 11.822], [3.939, 5.173, 5.348], [8.042, 10.459, 7.838], [7.034, 8.044, 7.715], [0.086, 0.824, 7.775], [4.993, 6.322, 7.417], [9.786, 8.22, 6.21], [7.77, 4.099, 6.831], [8.2, 8.888, 9.983], [9.235, 4.966, 9.05], [5.029, 0.54, 9.656], [6.305, 4.276, 6.173], [5.329, 0.082, 6.454], [9.158, 3.352, 12.71], [7.97, 1.132, 6.726], [10.423, 5.112, 7.958], [2.506, 8.429, 11.544], [4.057, 4.761, 16.666], [9.573, 3.257, 18.922], [5.579, 6.843, 22.403], [9.76, 6.771, 18.809], [4.327, 3.271, 18.776], [6.966, 0.123, 18.376], [1.586, 3.12, 15.311], [6.535, 5.746, 16.674], [8.341, 1.591, 20.64], [1.621, 8.588, 22.029], [4.208, -0.16, 20.93], [4.356, -0.152, 18.809], [9.455, 3.341, 20.93], [5.375, 5.031, 18.231], [5.62, 5.086, 20.447], [8.702, 5.795, 15.146], [7.618, 8.398, 17.399], [4.864, 6.934, 18.713], [8.021, 6.837, 22.455], [2.769, -0.161, 22.454], [3.092, 5.09, 20.641], [4.443, 5.669, 13.434], [0.328, 6.841, 22.401], [9.599, 4.139, 16.719], [5.579, 3.339, 22.404], [0.371, 8.587, 20.444], [2.769, 3.339, 22.457], [1.621, 5.089, 22.029], [8.02, -0.162, 22.453], [6.873, 8.588, 22.03], [1.927, 8.644, 17.697], [1.621, 1.587, 22.029], [0.988, 5.903, 16.652], [0.369, 5.09, 20.443], [9.77, -0.163, 18.717], [0.043, 8.531, 18.265], [2.078, 1.21, 17.565], [3.092, 1.59, 20.64], [8.343, 8.588, 20.64], [8.341, 5.09, 20.639], [7.927, 7.665, 15.546], [3.342, 7.353, 15.55], [1.493, 0.249, 12.43], [6.252, 7.44, 14.64], [8.02, 3.341, 22.457], [5.619, 1.581, 20.447], [3.205, 10.062, 17.036], [0.369, 1.58, 20.445], [1.438, 7.653, 15.549], [4.423, 1.627, 16.617], [6.872, 1.587, 22.031], [5.84, 8.79, 18.303], [4.866, 6.206, 15.222], [0.07, 4.952, 18.27], [0.247, 1.725, 18.26], [7.673, 4.112, 16.008], [4.206, 3.34, 20.933], [2.901, 3.1, 16.916], [2.769, 6.839, 22.454], [5.62, 8.587, 20.447], [1.526, 3.567, 18.245], [9.458, -0.16, 20.928], [6.872, 5.089, 22.031], [3.092, 8.589, 20.64], [0.329, 3.341, 22.399], [4.207, 6.841, 20.93], [5.579, -0.16, 22.403], [0.328, -0.161, 22.401], [9.874, 1.227, 16.573], [8.287, 0.054, 16.694], [6.796, 3.533, 17.894], [9.458, 6.84, 20.928], [0.094, 4.83, 15.008], [4.955, 9.236, 16.626], [8.137, 9.579, 15.039], [7.024, 1.599, 16.183], [0.8, 6.472, 14.142], [3.598, 1.643, 14.106], [2.024, 9.981, 15.272], [6.105, 3.75, 14.762], [10.102, 8.35, 16.345], [5.542, 1.884, 14.7], [1.779, 1.154, 14.193], [5.804, 1.729, 18.198]]}, "run_times": ["melt and quench of 2 cells with the learned potential PET-MAD, 64 runs (156 atoms): 1,876 to 5,556 s each on 4 vCPUs (AMD EPYC, Intel Xeon).", "r²SCAN relaxation, 128 runs (156 atoms): 100 to 693 s each on 16 vCPUs (AMD EPYC, Intel Xeon).", "HSE06 single point, 4 runs (156 atoms): 367 to 879 s each on 16 vCPUs (AMD EPYC, Intel Xeon)."]}